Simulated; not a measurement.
{"formula": "Sc8SbAs3Te4", "space_group": "R-3m", "property": "plasma frequency and Fermi velocity", "method": {"name": "r²SCAN", "program": "The DFT code and BoltzTraP2 26.3.1", "known_error": "In our tests on 28 metals, its plasma frequencies missed the measured ones by 13% in the median and were mostly too high, most of all in the magnets Fe and FeSn, at 1.7 and 2.6 times the measured."}, "notes": ["BoltzTraP2 interpolated the bands from 3281 irreducible k-points. The sums over the Fermi surface are at 300 K, without spin–orbit coupling. The plasma frequency is Drude's, unscreened. All electrons are taken to have one mean free path λ, which isn't calculated. Correlations that make electrons heavier are left out."], "structure": {"cell": {"a": 8.066, "c": 20.126}, "sites": [["Sc", "6c", 0, 0, 0.2624], ["Sc", "18h", 0.1594, 0.8406, 0.5934], ["Sb", "3a", 0, 0, 0], ["As", "9e", 0.5, 0, 0], ["Te", "3b", 0, 0, 0.5], ["Te", "9d", 0.5, 0, 0.5]], "relaxed_in": "r²SCAN", "starting_structure": "a calculated one from the Alexandria database"}, "values": {"plasma_frequency_eV": 3.14, "rms_fermi_velocity_1e5_m_per_s": 4.43, "resistivity_times_mean_free_path_1e-16_ohm_m2": 23.2, "lowest_plasma_frequency_eV": 2.38, "highest_plasma_frequency_eV": 3.46, "resistivity_times_mean_free_path_along_best_axis_1e-16_ohm_m2": 19.2, "resistivity_times_mean_free_path_along_worst_axis_1e-16_ohm_m2": 39.7}, "ground_state": {"method": "r²SCAN", "program": "dft", "energy_above_hull_meV_per_atom": 47, "magnetic_order": "none"}, "notes_on_the_results": {"notes": ["The plasma frequency is 3.46 eV in the ab plane and 2.38 along c, with a root mean square of 3.14. On their own k-mesh, these sums have 0.45 states per eV and atom at the Fermi level.", "The resistivity times λ is 19.2 × 10⁻¹⁶ Ω m² in the ab plane and 39.7 along c, with a harmonic mean of 23.2."]}, "run_times": {"this_property": ["r²SCAN single point with band energies, 13 runs (16 atoms, 5×5×5 k-mesh): from 11 s (bands at 32 k-points) to 2.0 min (bands at 1,156 k-points) on 16 vCPUs (AMD EPYC), summing to 11 min.", "BoltzTraP2, band interpolation and Boltzmann transport, 5 runs (16 atoms, 6 bands): from 3 s (32 irreducible k-points) to 9 s (1,156 irreducible k-points) on 4 vCPUs (AMD EPYC), summing to 22 s.", "BoltzTraP2, band interpolation and Boltzmann transport (16 atoms, 6 bands, 3,281 irreducible k-points): 53 s on 32 vCPUs (AMD EPYC).", "Together these used 3.5 vCPU-hours."]}}